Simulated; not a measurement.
{"formula": "LaOS", "space_group": "Cmce", "property": "vacancy", "of": {"defect": "O vacancy", "charge": 0}, "method": {"name": "r²SCAN supercell, relaxed in a fixed cell", "program": "dft", "known_error": "In 25 pure metals the vacancy's energy was 0.3 eV from the measured one on average and up to 1.1 eV off, and O's in twelve oxides 0.8 eV and up to 1.9; no alloy or metallic compound was checked, and of magnetic compounds only two oxides, whose O vacancies were 0.3 and 0.9 eV too high."}, "notes": ["It is in a supercell of 72 atoms that repeats every 11.9 Å.", "In the compound the chemical potential of O is at most its element's, and wherever it is lower, the vacancy costs less by as much.", "Only the neutral defect was calculated, though in a crystal with a gap a charged one may cost less.", "The remaining notes are on the crystal's structure and ground state.", "The gap in r²SCAN is typically 20 to 30% too narrow, by our tests."], "structure": {"cell": {"a": 13.27, "b": 5.95, "c": 5.945}, "sites": [["La", "8d", 0.1612, 0, 0], ["O", "8e", 0.25, 0.2442, 0.25], ["S", "8f", 0, 0.1247, 0.625]], "relaxed_in": "r²SCAN", "starting_structure": "a calculated one from the Materials Project"}, "values": {"formation_energy_with_its_atom_put_in_its_element_eV": 6.81, "the_same_with_no_atom_moved_eV": 7.01, "element_as": "O₂ molecules", "change_of_net_moment_muB": 0.0}, "ground_state": {"method": "r²SCAN", "program": "dft", "energy_above_hull_meV_per_atom": 0, "magnetic_order": "none"}, "notes_on_the_results": {"notes": ["Relaxing moves the nearest atoms: 4 La by 0.09 Å outwards on average.", "The crystal's gap in r²SCAN is 1.83 eV, and the vacancy leaves 2.0 electrons in it, about 1.5 eV above the valence band.", "A learned potential (PET-OMat) gave DFT its first guess, and found no other low minimum by pushing the atoms around this vacancy.", "The remaining notes are on the crystal's structure and ground state.", "The crystal's relaxation began in space group Pbcm with 24 atoms in the primitive cell, and ended within 0.03 Å of the higher symmetry of space group Cmce."]}, "run_times": {"this_property": ["The learned potential PET-OMat, relaxations of a supercell with a vacancy (71 atoms, 1 defect position): 42 s on 16 vCPUs (AMD EPYC).", "r²SCAN relaxation in a fixed cell, 2 runs (8 k-points): 40 s (72 atoms, 4 steps) and 46 s (71 atoms, 6 steps) on 16 vCPUs (Intel Xeon).", "r²SCAN single point, 4 runs (71 atoms): from 18 s (8 k-points) to 68 s (8 k-points, spin-polarised) on 16 vCPUs, summing to 2.8 min.", "r²SCAN single point, 2 runs (12 atoms): 13 s (48 k-points) and 19 s (96 k-points) on 4 vCPUs (Intel Xeon).", "Together these used 81 vCPU-minutes.", "Its runs, timed or not, include those on the perfect crystal, but not any shared ones behind its element's energy."]}}